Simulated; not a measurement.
{"formula": "PbO", "space_group": "Pbcm", "property": "point defect", "of": {"defect": "interstitial O"}, "method": {"name": "HSE06 supercell at one k-point, with the atoms held where r²SCAN+rVV10 left them after a search in PBEsol, and corrected for its size", "program": "VASP 6.6.1, with our DFT code for the band gap and the permittivities, and pydefect 0.10.1 for the correction", "known_error": "This sort of defect wasn't checked systematically, but donors' levels deeper than 0.1 eV were 0.3 eV from measured ones on average, and anion vacancies' 0.5 eV."}, "notes": ["Charges from +2 to −2 were calculated, in a supercell of 64 atoms whose images lie 11.1 Å apart. There, at one mean-value k-point, away from Γ, VASP relaxed 17 defect structures with PBEsol, and then, with r²SCAN+rVV10, the best at each charge that the defect held. A relaxation stops, often at its first step in the second functional, once it is predicted to gain under 4 meV more in the first or 8 meV in the second, and that gain is counted. One that runs out of steps may have up to 50 meV left. The size correction (after Kumagai and Oba) uses a static permittivity of 9 to over 200 by axis.", "Only the nearest neighbours are listed, so longer bonds may be left out.", "In such a compound of Pb, HSE06's gap may be too wide as well as too narrow, and the levels' depths err with it.", "The remaining notes are on the crystal's structure and ground state.", "The gap in r²SCAN+rVV10 is typically 20 to 30% too narrow, by our tests.", "With spin–orbit coupling a gap in r²SCAN+rVV10 is usually too narrow, so it needn't be nearer the real one than the gap without."], "values": {"host_band_gap_eV": 2.96, "stable_charges": [2, 0, -2], "transition_levels": [{"charges": "+2/0", "above_valence_band_eV": 0.7, "below_conduction_band_eV": 2.25}, {"charges": "0/-2", "above_valence_band_eV": 1.87, "below_conduction_band_eV": 1.09}]}, "structure": {"cell": {"a": 5.93, "b": 5.509, "c": 4.706}, "sites": [["Pb", "4d", 0.2298, 0.0109, 0.25], ["O", "4d", 0.1329, 0.407, 0.25]], "relaxed_in": "r²SCAN+rVV10", "starting_structure": "a measured one from the Crystallography Open Database"}, "ground_state": {"method": "r²SCAN+rVV10", "program": "our DFT code", "energy_above_hull_meV_per_atom": 0, "magnetic_order": "none"}, "notes_on_the_results": {"notes": ["VASP then ran HSE06 on six of the defect's structures and on the perfect cell, with the atoms held. Those are the states that were stable in r²SCAN or might become so, and the hybrid hasn't tested any other charge. The valence-band top is the perfect cell's highest level, moved by r²SCAN's step from its k-point to the true top, and the gap of 3.0 eV is HSE06's by our DFT code. These values leave out spin–orbit coupling, which narrows the ground state's gap by 0.12 eV.", "As the Fermi level rises through the gap, the defect's charge goes from +2 to 0, then −2. (+2/0) lies 0.70 eV above the valence-band top and 2.25 eV below the conduction-band bottom. It takes more than one electron at once (negative U), and there the charge +1 lies 0.30 eV higher. (0/−2) lies 1.87 eV above the valence-band top and 1.09 eV below the conduction-band bottom. It takes more than one electron at once (negative U), and there the charge −1 lies 0.26 eV higher.", "Counting from the valence-band top, the study from r²SCAN+rVV10's energies, in the same gap, has (+2/0) at 0.65 eV; (0/−2) at 1.76 eV.", "At a charge of −2, it has 4 Pb at 2.34 Å and 2 O at 2.80 Å. At a charge of 0, it has 1 Pb at 2.02 Å. At a charge of +2, it has 2 Pb at 2.18 Å."]}, "run_times": {"this_property": ["Our DFT code, r²SCAN single point, 2 runs (8 atoms): 4 s (240 k-points) and 5 s (72 k-points) on 4 vCPUs (AMD EPYC 9R45).", "Our DFT code, r²SCAN single point with band energies, 5 runs (8 atoms): from 4 s (72 k-points, bands at 15 k-points) to 12 s (72 k-points, bands at 49 k-points) on 4 vCPUs, summing to 36 s.", "Our DFT code, HSE06 single point with band energies (8 atoms, 64 k-points, bands at 5 k-points): 53 s on 16 vCPUs (AMD EPYC).", "Our DFT code, r²SCAN DFPT Γ-point phonons, permittivity and Born charges with their ground state (8 atoms, 96 k-points, further k-points of its own for the field's response): 20 s on 16 vCPUs (AMD EPYC).", "Our DFT code, r²SCAN DFPT Γ-point phonons with their ground state (8 atoms, 384 k-points): 33 s on 16 vCPUs (AMD EPYC).", "pydefect, finite-size charge corrections, 28 runs: 2 to 10 s each on 4 vCPUs (AMD EPYC), summing to 1.8 min.", "Its runs, timed or not, include those on the perfect crystal, and the semilocal search for the defect's structures."]}}